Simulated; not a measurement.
{"material": "amorphous SiO₂/largely crystalline HfO₂ with an oxide layer of 75% Al and 25% Sc", "family": "dipole layers between amorphous silica and largely crystalline hafnia", "design": {"dopant": "Sc", "codopant": "Al", "share": 75}, "added_cations_1e14_per_cm2": {"Al": 5.44, "Sc": 1.81}, "method": "Learned potentials made this structure. NEP89 quenched the two films, and PET-MAD relaxed them, and then, with every mass set to 25 u, melted the middle of the stack at 5000 K, held it at 3200 K for 4.5 ps, cooled it to 1400 K in 9 ps and then to 100 K, and relaxed it. r²SCAN at 500 eV (PAW, Γ point, dipole correction) then relaxed it for up to 12 steps, towards 0.12 eV/Å. Atoms tagged 0 stayed where the potentials put them, and those tagged 2 moved as one body. The undoped stacks' and crystalline oxides' values were calculated beforehand in the DFT code, with the same PAW files. A threshold shift is the vacuum step of a blank, which is the same stack with a layer of HfO₂, less this stack's.", "check_against_measurements": "This method missed its check: for six elements, differences between mean shifts were 0.32 V off, where 0.25 was allowed and predicting no change gives 0.44. That supports a large change's direction, and not its size. The other quantities are unchecked. Measured with Al alone, in other stacks: +40 mV for each 10¹⁴/cm² (Suarez-Segovia et al., IEEE Electron Device Letters), and +0.12 V for 0.56 nm of its oxide (Zheng et al., IEEE Transactions on Electron Devices, 2022). Measured with Sc alone, in other stacks: −0.05 V for a whole film of its oxide, with fixed charge taken out (Adachi et al., ECS Transactions 11(4), 157, 2007).", "limits": "There is no silicon channel, gate metal or fixed charge, and the layer was put at the interface by hand. The potentials have no explicit long-range electrostatics. PET-MAD's energies favour large dipoles more than r²SCAN's do, so it probably exaggerates differences between layers. The slab's free faces can set its gap. The melt's height is fixed by an assumed volume for each oxide, which the added thickness mostly repeats.", "note": "This is one small glass. Its step scatters from glass to glass by 0.6 to 1.2 V, depending on the layer, so only the mean of many is a prediction. A state's shares are as the DFT code divides it among the atoms, and another division would give other shares.", "zero_of_the_shifts": "The blank only adds HfO₂ to HfO₂, which should shift nothing, yet its vacuum step lies 0.26 ± 0.05 V from that of the stack with no layer, for an unknown cause. So the zero of these shifts is unsure by about that much, and those from the blank were mostly more negative than the measured ones.", "threshold_shift_of_all_cells_V": {"mean": 0.098, "standard_error": 0.076, "cells": 128, "mean_from_the_stack_with_no_layer": 0.363}, "r2SCAN": {"vacuum_step_hafnia_less_silica_eV": -2.743, "slab_gap_eV": 3.341, "highest_filled_state_shares": {"Si": 0.04, "O": 0.94, "Hf": 0.0, "Al": 0.01, "Sc": 0.0}, "lowest_empty_state_shares": {"Si": 0.0, "O": 0.39, "Hf": 0.61, "Al": 0.0, "Sc": 0.0}, "threshold_shift_V": 1.2, "largest_force_left_eV_per_angstrom": 0.079, "dopants": {"Al": {"effective_coordination_number": 4.02, "oxygen_bond_angstrom": 1.793, "share_of_its_oxygens_on_Si": 0.57, "share_of_its_oxygens_on_Hf": 0.43}, "Sc": {"effective_coordination_number": 4.53, "oxygen_bond_angstrom": 2.065, "share_of_its_oxygens_on_Si": 0.5, "share_of_its_oxygens_on_Hf": 0.5}}, "Si_O_Si_bridges": 40, "oxygens_on_one_Si": 16, "O_O_bonds": 0}, "structure_from_the_learned_potentials": {"cell_angstrom": [10.5, 10.5, 28.0], "elements": "Si O Si Si Si O O O O Si O O Si O O O O O Si O O Si O O Si Si O Si O Si O O O O Si O O Si O Si O O O Si Si O Si Si Si O Si O O O Si O O O O O O O O Si O O O O O Si O O Hf O Hf O O O O O O Hf O O O Hf Hf O Hf O O Hf Hf Hf O O Hf O Hf O O Hf Hf Hf O Hf O O O Hf O O Hf Hf Hf O O O O O O Hf O O Hf O O O O O O O O O O Hf O O Hf Hf O O O O Al O Sc O Al O O O O Al O O Al O O Al Al Sc O O", "tags": "00001001110001000001110011011001110110111000011011000011100110111100100022121212221221212222211121112112212222112212212112211122222111111211111111111111111111111111", "positions_angstrom": [[8.664, 9.329, 6.014], [10.185, 8.838, 5.953], [7.684, 6.596, 5.867], [7.259, 2.282, 8.293], [8.982, 8.674, 10.934], [2.057, 10.131, 5.935], [5.978, 1.662, 7.499], [9.093, 4.622, 11.645], [2.601, 6.462, 14.106], [2.805, 2.374, 8.923], [9.453, 3.037, 5.02], [3.985, 9.291, 7.41], [4.941, 5.082, 6.04], [0.036, 0.236, 9.238], [10.035, 4.465, 7.269], [1.264, 8.725, 7.999], [8.048, 9.364, 7.534], [1.68, 3.224, 8.066], [7.469, 8.053, 8.333], [4.102, 7.985, 11.692], [3.56, 7.351, 9.304], [1.889, 2.579, 14.63], [6.226, 5.941, 5.524], [8.746, 0.332, 5.403], [5.24, 4.457, 9.034], [3.884, 6.594, 10.742], [8.416, 2.32, 7.177], [9.332, 0.938, 10.104], [4.142, 3.281, 9.119], [5.539, 1.998, 5.953], [4.389, 0.881, 5.683], [5.488, 4.729, 14.934], [10.437, 8.341, 10.275], [7.892, 1.312, 9.428], [3.386, 0.126, 6.724], [2.43, 1.952, 10.423], [0.289, 4.796, 9.68], [2.026, 5.938, 5.887], [8.932, 10.292, 11.206], [3.729, 9.48, 11.076], [6.716, 3.696, 8.944], [6.88, 1.986, 5.03], [7.811, 8.13, 5.266], [4.512, 8.522, 8.711], [0.859, 4.606, 8.183], [9.886, 2.354, 10.653], [10.469, 3.83, 10.942], [1.22, 8.806, 6.377], [8.16, 3.834, 12.836], [5.112, 5.544, 10.268], [9.922, 4.499, 5.64], [8.8, 5.603, 5.245], [1.813, 5.718, 7.488], [5.887, 7.891, 8.193], [6.278, 9.037, 14.305], [7.026, 2.872, 12.342], [2.214, 9.557, 10.437], [4.932, 5.23, 7.644], [3.539, 5.602, 5.422], [4.342, 2.673, 12.894], [5.226, 2.459, 17.008], [0.9, 5.006, 5.124], [4.784, 9.646, 9.849], [0.92, 9.352, 9.46], [7.864, 8.19, 9.864], [2.846, 10.434, 17.3], [4.967, 3.49, 5.729], [1.839, 7.519, 5.634], [8.698, 7.774, 12.214], [8.409, 1.913, 5.606], [7.998, 6.759, 7.481], [3.024, 1.074, 7.968], [6.186, 5.116, 21.454], [7.298, 3.366, 21.164], [1.588, 8.768, 17.608], [10.019, 10.363, 20.966], [6.634, 9.925, 13.054], [7.628, 1.616, 22.978], [5.45, 10.351, 17.297], [4.819, 1.613, 22.93], [10.018, 3.358, 20.962], [3.522, 10.363, 22.553], [1.138, 3.847, 11.974], [2.05, 10.362, 21.161], [7.299, 10.368, 21.164], [4.486, 6.556, 18.84], [0.934, 1.613, 21.443], [7.541, 6.537, 16.407], [0.936, 8.613, 21.446], [2.377, 8.614, 22.975], [2.377, 1.616, 22.969], [8.774, 3.363, 22.551], [0.936, 5.112, 21.444], [8.509, 3.051, 19.245], [9.74, 1.538, 19.057], [3.804, 1.57, 19.209], [6.187, 8.617, 21.452], [5.054, 7.26, 17.023], [9.235, 6.208, 17.534], [6.643, 2.068, 19.196], [4.77, 10.366, 20.97], [6.822, 8.434, 17.454], [0.795, 6.881, 15.122], [8.773, 10.365, 22.553], [7.63, 5.114, 22.98], [7.006, 1.391, 16.842], [10.071, 1.614, 22.922], [4.82, 5.114, 22.928], [2.048, 6.863, 21.162], [6.183, 1.616, 21.453], [7.771, 10.329, 17.897], [0.834, 2.17, 15.795], [3.522, 6.862, 22.554], [3.52, 3.363, 22.553], [4.225, 10.129, 18.937], [10.017, 6.862, 20.962], [4.82, 8.613, 22.925], [5.943, 5.092, 19.331], [2.377, 5.113, 22.974], [8.157, 3.045, 17.188], [3.373, 2.396, 15.36], [8.776, 6.863, 22.554], [7.63, 8.619, 22.979], [9.185, 3.125, 13.825], [9.621, 3.048, 15.702], [10.068, 8.423, 14.928], [4.769, 6.863, 20.969], [10.072, 5.111, 22.919], [4.769, 3.363, 20.97], [2.049, 3.365, 21.157], [10.072, 8.608, 22.922], [2.328, 8.157, 15.84], [5.835, 8.608, 19.274], [3.205, 8.328, 18.867], [0.617, 8.86, 19.38], [9.484, 10.015, 18.906], [9.199, 4.861, 18.914], [7.298, 6.867, 21.169], [4.737, 3.278, 18.779], [4.138, 0.605, 15.945], [9.949, 5.103, 15.923], [4.735, 9.445, 14.866], [0.561, 7.01, 17.242], [5.845, 1.576, 14.824], [6.748, 5.92, 14.914], [0.271, 6.142, 13.261], [5.901, 1.244, 12.718], [6.016, 7.412, 14.237], [9.183, 6.216, 12.642], [1.857, 1.529, 13.415], [8.55, 7.996, 18.37], [3.507, 4.899, 18.518], [8.705, 1.05, 15.624], [4.83, 3.17, 14.571], [3.992, 0.264, 12.04], [7.402, 9.249, 15.536], [2.96, 1.809, 12.08], [7.845, 5.348, 13.564], [1.846, 4.14, 14.349], [9.266, 9.833, 15.646], [1.85, 5.224, 12.898], [3.995, 7.369, 15.093], [10.381, 9.903, 17.103], [2.788, 5.751, 11.483]]}, "structure_after_r2SCAN": {"cell_angstrom": [10.5, 10.5, 28.0], "elements": "Si O Si Si Si O O O O Si O O Si O O O O O Si O O Si O O Si Si O Si O Si O O O O Si O O Si O Si O O O Si Si O Si Si Si O Si O O O Si O O O O O O O O Si O O O O O Si O O Hf O Hf O O O O O O Hf O O O Hf Hf O Hf O O Hf Hf Hf O O Hf O Hf O O Hf Hf Hf O Hf O O O Hf O O Hf Hf Hf O O O O O O Hf O O Hf O O O O O O O O O O Hf O O Hf Hf O O O O Al O Sc O Al O O O O Al O O Al O O Al Al Sc O O", "tags": "00001001110001000001110011011001110110111000011011000011100110111100100022121212221221212222211121112112212222112212212112211122222111111211111111111111111111111111", "positions_angstrom": [[8.664, 9.329, 6.014], [10.185, 8.838, 5.953], [7.684, 6.596, 5.867], [7.259, 2.282, 8.293], [8.956, 8.622, 10.939], [2.057, 10.131, 5.935], [5.978, 1.662, 7.499], [9.016, 4.522, 11.614], [2.503, 6.426, 13.989], [2.805, 2.369, 8.916], [9.453, 3.037, 5.02], [3.985, 9.291, 7.41], [4.941, 5.082, 6.04], [-0.005, 0.185, 9.233], [10.035, 4.465, 7.269], [1.264, 8.725, 7.999], [8.048, 9.364, 7.534], [1.68, 3.224, 8.066], [7.469, 8.053, 8.333], [4.048, 7.903, 11.691], [3.556, 7.337, 9.283], [1.822, 2.534, 14.583], [6.226, 5.941, 5.524], [8.746, 0.332, 5.403], [5.24, 4.443, 9.022], [3.85, 6.54, 10.702], [8.416, 2.32, 7.177], [9.291, 0.88, 10.092], [4.147, 3.263, 9.116], [5.539, 1.998, 5.953], [4.389, 0.881, 5.683], [5.449, 4.506, 14.95], [10.402, 8.289, 10.266], [7.859, 1.277, 9.42], [3.386, 0.126, 6.724], [2.43, 1.921, 10.408], [0.258, 4.762, 9.678], [2.026, 5.938, 5.887], [8.899, 10.242, 11.21], [3.666, 9.394, 11.085], [6.721, 3.693, 8.949], [6.88, 1.986, 5.03], [7.811, 8.13, 5.266], [4.512, 8.522, 8.711], [0.859, 4.606, 8.183], [9.857, 2.293, 10.632], [10.416, 3.772, 10.914], [1.22, 8.806, 6.377], [8.076, 3.711, 12.781], [5.102, 5.516, 10.266], [9.922, 4.499, 5.64], [8.8, 5.603, 5.245], [1.813, 5.718, 7.488], [5.887, 7.891, 8.193], [6.145, 8.87, 14.282], [6.958, 2.731, 12.284], [2.16, 9.504, 10.454], [4.932, 5.23, 7.644], [3.539, 5.602, 5.422], [4.303, 2.537, 12.877], [5.064, 2.111, 17.017], [0.9, 5.006, 5.124], [4.742, 9.616, 9.884], [0.882, 9.31, 9.458], [7.834, 8.162, 9.872], [2.723, 10.174, 17.3], [4.967, 3.49, 5.729], [1.839, 7.519, 5.634], [8.683, 7.704, 12.214], [8.409, 1.913, 5.606], [7.998, 6.759, 7.481], [3.024, 1.074, 7.968], [6.015, 4.824, 21.462], [7.127, 3.074, 21.172], [1.45, 8.508, 17.634], [9.848, 10.071, 20.974], [6.516, 9.748, 13.03], [7.457, 1.324, 22.986], [5.321, 10.077, 17.29], [4.648, 1.321, 22.938], [9.847, 3.066, 20.97], [3.351, 10.071, 22.561], [1.064, 3.782, 11.967], [1.878, 10.07, 21.169], [7.128, 10.076, 21.172], [4.345, 6.271, 18.828], [0.763, 1.321, 21.451], [7.429, 6.349, 16.388], [0.765, 8.321, 21.454], [2.206, 8.322, 22.983], [2.206, 1.324, 22.977], [8.603, 3.071, 22.559], [0.765, 4.82, 21.452], [8.34, 2.782, 19.233], [9.566, 1.262, 19.088], [3.651, 1.28, 19.219], [6.016, 8.325, 21.46], [4.93, 7.004, 17.03], [9.114, 5.964, 17.528], [6.468, 1.806, 19.228], [4.599, 10.074, 20.978], [6.684, 8.176, 17.44], [0.703, 6.634, 15.115], [8.602, 10.073, 22.561], [7.459, 4.822, 22.988], [6.891, 1.088, 16.763], [9.9, 1.322, 22.93], [4.649, 4.822, 22.936], [1.877, 6.571, 21.17], [6.012, 1.324, 21.461], [7.656, 10.073, 17.863], [0.755, 2.146, 15.749], [3.351, 6.57, 22.562], [3.349, 3.071, 22.561], [4.102, 9.844, 18.923], [9.846, 6.57, 20.97], [4.649, 8.321, 22.933], [5.794, 4.807, 19.343], [2.206, 4.821, 22.982], [7.993, 2.75, 17.179], [3.285, 2.227, 15.323], [8.605, 6.571, 22.562], [7.459, 8.327, 22.987], [9.065, 2.983, 13.802], [9.465, 2.829, 15.675], [9.934, 8.153, 14.984], [4.598, 6.571, 20.977], [9.901, 4.819, 22.927], [4.598, 3.071, 20.978], [1.878, 3.073, 21.165], [9.901, 8.316, 22.93], [2.229, 7.868, 15.91], [5.704, 8.325, 19.279], [3.067, 8.051, 18.886], [0.468, 8.585, 19.396], [9.336, 9.736, 18.906], [9.058, 4.582, 18.883], [7.127, 6.575, 21.177], [4.589, 2.973, 18.78], [3.996, 0.428, 15.973], [9.783, 4.869, 15.91], [4.609, 9.279, 14.858], [0.441, 6.743, 17.262], [5.761, 1.378, 14.802], [6.654, 5.744, 14.884], [0.17, 5.986, 13.245], [5.832, 1.092, 12.675], [5.907, 7.241, 14.232], [9.087, 6.114, 12.616], [1.759, 1.497, 13.361], [8.406, 7.744, 18.386], [3.378, 4.615, 18.477], [8.637, 0.807, 15.592], [4.76, 2.976, 14.551], [3.909, 0.155, 12.082], [7.252, 9.078, 15.532], [2.908, 1.709, 12.059], [7.752, 5.22, 13.522], [1.885, 4.105, 14.324], [9.146, 9.579, 15.665], [1.805, 5.162, 12.819], [3.885, 7.209, 15.066], [10.264, 9.661, 17.12], [2.727, 5.676, 11.39]]}, "run_times": ["melt and quench of 2 cells with the learned potential PET-MAD, 64 runs (164 atoms): 2,439 to 7,395 s each on 4 vCPUs (AMD EPYC, Intel Xeon).", "r²SCAN relaxation, 128 runs (164 atoms): 96 to 941 s each on 16 vCPUs (AMD EPYC, Intel Xeon).", "HSE06 single point, 4 runs (164 atoms): 360 to 808 s each on 16 vCPUs (AMD EPYC, Intel Xeon)."]}